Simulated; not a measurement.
{"series": "Loss of O from MO3 as an atom, in the gas", "what_changes": "the central atom, M", "about": "These values are gathered from the members' own records, and the series may have further members that aren't given here. A pair of members is compared in the methods that have both. The methods disagree on it if two put it in opposite orders, each by more than any stated margin, and it's otherwise too close to tell if one is within that margin. Signs are counted likewise. A percentage is null where the mean size is within the margin. Agreement between methods doesn't show that they're right.", "quantities": [{"quantity": "the reaction's enthalpy at 298 K, in kJ/mol", "methods_and_checks": ["Single points, in Gaussian bases, on PBE0-D3(BJ) structures, with shared vibrational and spin–orbit terms. CCSD(T) is in a triple-zeta basis, with MP2's correction to quadruple zeta. A member may never have been made. The check that follows covers only the members that are marked as within it. On 30 measured transition metals' bond enthalpies (nearly all to F, Cl or methyl, and none of them to Zr or Hf), ωB97M-V is off by a mean of 18 kJ/mol (4.8%), and passes the marks that were set beforehand."], "members": [{"member": "CrO3", "note": "ωB97M-V's reaction energy is 61 kJ/mol below CCSD(T)'s 447 (both electronic), so the main value is unsure. CCSD(T) is unsure for CrO3, whose T1 diagnostic is 0.044. CCSD(T) is unsure for CrO2, whose T1 diagnostic is 0.052. Its own record has more doubts.", "ωB97M-V": 378.6, "PBE0-D3(BJ)": 385.2, "r²SCAN-D4": 486.7, "ωB97M(2)": 533.8, "CCSD(T)": 439.2}, {"member": "MoO3", "note": "CCSD(T) is unsure for MoO2, whose T1 diagnostic is 0.040.", "ωB97M-V": 556.0, "PBE0-D3(BJ)": 557.2, "r²SCAN-D4": 593.5, "ωB97M(2)": 586.7, "CCSD(T)": 571.8}, {"member": "WO3", "note": "In ωB97M-V, WO2 is a mixture of spins (⟨S²⟩ is 0.44, against 0.00 for a pure singlet), and its energy isn't corrected for that.", "ωB97M-V": 574.9, "PBE0-D3(BJ)": 583.5, "r²SCAN-D4": 611.2, "ωB97M(2)": 594.5, "CCSD(T)": 577.4}, {"member": "RuO3", "note": "ωB97M-V's reaction energy is 62 kJ/mol below CCSD(T)'s 445 (both electronic), so the main value is unsure.", "ωB97M-V": 377.0, "PBE0-D3(BJ)": 404.9, "r²SCAN-D4": 480.6, "ωB97M(2)": 447.0, "CCSD(T)": 438.6}, {"member": "OsO3", "note": "CCSD(T) is unsure for OsO2, whose T1 diagnostic is 0.042.", "ωB97M-V": 575.4, "PBE0-D3(BJ)": 578.0, "r²SCAN-D4": 613.4, "ωB97M(2)": 611.3, "CCSD(T)": 598.9}], "agreement": {"margin": 4.0, "all methods": {"on_each_member's_sign": {"agree": 5, "disagree": 0}, "on_each_pair's_order": {"agree": 8, "disagree": 2}}, "PBE0-D3(BJ) against ωB97M-V": {"on_each_member's_sign": {"agree": 5, "disagree": 0}, "on_each_pair's_order": {"agree": 8, "disagree": 0, "too_close_to_tell": 2}, "mean_difference": 9.38, "mean_absolute_difference_as_percent_of_the_mean_size": 1.9, "mean_absolute_difference_in_changes_between_members_as_percent_of_their_mean_size": 10.0}, "r²SCAN-D4 against ωB97M-V": {"on_each_member's_sign": {"agree": 5, "disagree": 0}, "on_each_pair's_order": {"agree": 8, "disagree": 0, "too_close_to_tell": 2}, "mean_difference": 64.7, "mean_absolute_difference_as_percent_of_the_mean_size": 13.1, "mean_absolute_difference_in_changes_between_members_as_percent_of_their_mean_size": 35.4}, "ωB97M(2) against ωB97M-V": {"on_each_member's_sign": {"agree": 5, "disagree": 0}, "on_each_pair's_order": {"agree": 8, "disagree": 0, "too_close_to_tell": 2}, "mean_difference": 62.3, "mean_absolute_difference_as_percent_of_the_mean_size": 12.6, "mean_absolute_difference_in_changes_between_members_as_percent_of_their_mean_size": 52.4}, "CCSD(T) against ωB97M-V": {"on_each_member's_sign": {"agree": 5, "disagree": 0}, "on_each_pair's_order": {"agree": 8, "disagree": 0, "too_close_to_tell": 2}, "mean_difference": 32.8, "mean_absolute_difference_as_percent_of_the_mean_size": 6.7, "mean_absolute_difference_in_changes_between_members_as_percent_of_their_mean_size": 27.5}}}, {"quantity": "the length of the bond that breaks, in Å", "methods_and_checks": ["Relaxed in PBE0-D3(BJ), in the DFT code. On 33 measured gas-phase bond lengths, PBE0-D3(BJ) is off by a mean of 0.009 Å (0.5%), and passes the marks that were set beforehand."], "members": [{"member": "CrO3", "PBE0-D3(BJ)": 1.563}, {"member": "MoO3", "PBE0-D3(BJ)": 1.69}, {"member": "WO3", "PBE0-D3(BJ)": 1.71}, {"member": "RuO3", "PBE0-D3(BJ)": 1.664}, {"member": "OsO3", "PBE0-D3(BJ)": 1.677}]}]}